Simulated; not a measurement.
{"formula": "KCrHfS4", "space_group": "P2/m", "property": "orbital make-up of the electronic states", "method": {"name": "r²SCAN, with Löwdin's projections of the states", "program": "our DFT code", "known_error": "In our tests on 61 crystals, our DFT code and VASP agreed within 0.05 eV on a centre and 1 point on a share nine times in ten, but another choice of orbitals often changes a share by 10 to 60% of itself, and typically moves a centre by 0.1 eV, or by 0.3 for an early metal's d and 0.7 for a metal's p."}, "notes": ["Our DFT code projects the states on free atoms' orbitals, made orthogonal by Löwdin's method, and our own script averages over energy, so counts and shares are approximate.", "A shell's centre is the mean energy of the middle 80% of its filled states, over all its element's atoms, and its marks are the means around their 10% and 90% points. Its count includes its share of the bonds, so a formally empty shell has one too.", "Energies are from the valence-band top, and states are counted down to −17 eV. A shell may have gaps between its marks, so its centre is a mean and needn't be a level. Weight in a distant band can pull a mark far out, and the centre too.", "The shares of the highest filled and the lowest empty state are means over any states that are degenerate with them. Those within 0.3 eV can differ, since a flatter band nearby can outweigh that state.", "The rest of the states lies in shells that aren't named, such as most elements' outer s, or in no orbital, as between the atoms. Most metals' empty p shells aren't projected on, so their neighbours' counts and shares take in part of that weight.", "These states are calculated without spin–orbit coupling, which would split Hf 5d.", "The remaining notes are on the crystal's structure and ground state.", "r²SCAN can choose the wrong magnetic order, or give one to a crystal that really has none."], "caution": "The crystal's structure or ground state is in some doubt; see the notes after the results.", "structure": {"cell": {"a": 6.136, "b": 3.641, "c": 7.65, "beta": 91.79}, "sites": [["K", "1a", 0, 0, 0], ["Cr", "1c", 0, 0, 0.5], ["Hf", "1h", 0.5, 0.5, 0.5], ["S", "2m", 0.3336, 0, 0.6853], ["S", "2n", 0.1456, 0.5, 0.3227]], "relaxed_in": "r²SCAN", "starting_structure": "a calculated one, made by putting other elements into a structure from the Materials Project or the Crystallography Open Database and relaxing it with the learned potential PET-OMat"}, "values": {"filled_shells": {"K 3p": {"electrons_per_atom": 6.0, "centre_eV": -13.66, "lower_mark_eV": -13.9, "upper_mark_eV": -13.3}, "Cr 3d": {"electrons_per_atom": 4.7, "centre_eV": -2.0, "lower_mark_eV": -4.8, "upper_mark_eV": -0.6}, "Hf 5d": {"electrons_per_atom": 2.6, "centre_eV": null, "lower_mark_eV": null, "upper_mark_eV": -1.8}, "S 3p": {"electrons_per_atom": 4.8, "centre_eV": -2.52, "lower_mark_eV": -4.2, "upper_mark_eV": -0.9}}, "shares_within_0.3_eV_of_the_valence_band_top_percent": {"S 3p": 81, "Cr 3d": 15, "Hf 5d": 1, "the rest": 2}, "shares_within_0.3_eV_of_the_conduction_band_bottom_percent": {"Hf 5d": 37, "Cr 3d": 35, "S 3p": 19, "the rest": 9}, "shares_of_the_highest_filled_state_percent": {"S 3p": 99, "the rest": 1}, "shares_of_the_lowest_empty_state_percent": {"Hf 5d": 66, "S 3p": 12, "Cr 3d": 11, "the rest": 11}}, "ground_state": {"method": "r²SCAN", "program": "our DFT code", "energy_above_hull_meV_per_atom": 0, "magnetic_order": "antiferromagnetic"}, "notes_on_the_results": {"notes": ["Part of Hf 5d lies far down, among the s bands, which pull its lower mark down to −12.1 eV, and can pull its centre too, which comes out at −4.04 eV, so neither is given as a value.", "The highest energy at which K 3p holds most of the states is −13.44 eV, with no empty range between that and the next filled states.", "The remaining notes are on the crystal's structure and ground state.", "Without a U, the gap in r²SCAN of a compound with moments on an open d shell can be several times too narrow."]}, "run_times": {"this_property": ["Our DFT code, r²SCAN single point with density of states (14 atoms, 63 k-points, 540-point k-mesh for the density of states, spin-polarised): 61 s on 16 vCPUs (Intel Xeon)."]}}